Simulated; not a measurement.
{"step": "CH3CH2CH* → CH3CH2C* + H*", "face": "RuAl(100)", "about": "Part of a network of reactions for the thermal atomic layer deposition of RuAl on itself. The slab was cut from the crystal at rev-vdW-DF2's lattice (a = 2.993 Å), and is 8.8 Å thick, with its lowest 57% of atoms held and Al outermost. In rev-vdW-DF2 it had the lowest surface energy of 8 endings of 5 low-index faces that aren't polar, each in its smallest cell, at chemical potentials midway between those of the film's equilibria with its two neighbouring solids. In rev-vdW-DF2's tests of this slab with Cl, CO and an adatom, a finer k-mesh than the energies' moved an energy of adsorption by up to 0.02 eV (0.9%), a wider cell (where the site was the same) by 0.02 eV (0.9%), and more held layers by 0.02 eV (1.2%), where the percentages are of those energies' mean size.", "method": "Plane-wave PAW DFT in our DFT code. rev-vdW-DF2 made the structures and vibrations, from starts that learned potentials proposed, and r²SCAN+rVV10, optB88-vdW and RPBE are single points on those structures. optB88-vdW is close kin to rev-vdW-DF2, so their agreement shows little, and RPBE has no dispersion, so it binds large fragments too weakly. A star marks what is adsorbed. Each fragment is alone in its cell on a clean face, where a film that grows is crowded and rough. Energies are electronic, with no zero-point energy unless they say so. The slab is Al48Ru36, with its lowest 48 atoms held, in a cell of 1.07 nm² by 27.5 Å, with a dipole correction. Its k-mesh is 2×2 shifted for structures and 3×3 for energies, which are extrapolated from a Gaussian smearing of 0.2 eV. Each energy had a search for lower electronic states. rev-vdW-DF2's also tested for a magnet, and the other methods have spin only where it found one. Wavenumbers are with the slab held still, so by the reduced mass the stretch of a bond to one of its atoms is too low, by up to about half where that atom is much the lighter. Reactants and products are each at their lowest found, and apart, from runs that aren't among those timed here. Atoms count as bonded within 1.22 times the sum of their covalent radii plus 0.1 Å, and hollows of different stacking aren't told apart.", "search": "The learned potential PET-MAD began 18 scans and 40 guesses with the bonds half made, and refined the lowest, which it also tried at 24 other places. Another learned potential climbed from 32 copies of the lowest tops. DFT tried 4 of the lowest paths, and a lower one may exist. Moves between sites and conformers are taken to be faster than the step. One calculator jumped between all these structures, which is the likely cause of any warning on its trajectory's energy.", "known_errors": ["Against 15 barriers of small molecules on Ru, Rh, Ir and NiAl, derived from measurements (three are those of functionals that match molecular beams, one of them RPBE), the mean absolute error was 0.41 eV (46% of the mean size) in rev-vdW-DF2, 0.50 (55%) in r²SCAN+rVV10, 0.35 (39%) in optB88-vdW and 0.16 (18%) in RPBE. On average rev-vdW-DF2 put the 7 from the gas 0.56 eV (77%) too low, the 5 splittings on the surface 0.29 eV (31%) too low and the 3 recombinations 0.28 eV (22%) too high. In rev-vdW-DF2, 29 differences between them of over 0.2 eV (0.87 on average) were 58% off, and 86% had the right sign. So rev-vdW-DF2 missed our pass mark (0.2 eV and 25%, with differences under 50% off and 85% right in sign). RPBE met it. Trends between faces are barely tested. No measured case had a halogen, a precursor or a large ligand, or was on Mo or a silicide.", "A random 162 steps were searched again on PET-MAD alone, about three times as hard and from another seed. In rev-vdW-DF2 its top was over 0.1 eV lower (about 14% of a typical barrier) in 24, and that much higher in 11. Only 10 of the lower ones were converged saddles that lead to the products, and those were at most 0.5 eV lower.", "As a test of the program alone, VASP made r²SCAN+rVV10 single points on the same structures for 1099 steps of smaller fragments without spin. Its barriers differed from our DFT code's by a mean 0.004 eV (0.6% of their mean size), and by at most 0.03."], "outcome": "The top is a saddle that was converged on DFT's forces, with a negative curvature along its mode. DFT relaxations from its two sides gave the structures before and after it. Those could stop at 0.05 eV/Å, so either may be a shelf and no true minimum.", "top_above_the_reactants_eV": {"rev-vdW-DF2": 1.43, "r²SCAN+rVV10": 1.38, "optB88-vdW": 1.52, "RPBE": 1.68, "range": "0.30 eV, 20% of their mean size (0.14 eV without RPBE)"}, "reaction_energy_eV": {"rev-vdW-DF2": 0.72, "r²SCAN+rVV10": 0.81, "optB88-vdW": 0.73, "RPBE": 0.83, "range": "0.11 eV, 14% of their mean size (0.09 eV without RPBE)", "signs": "agree"}, "rates": {"about": "By transition-state theory, at kT/h over the highest in free energy of the top and the two sides, with no tunnelling, diffusion or count of equivalent paths. Where two fragments meet, a constant is per site, and is to be multiplied by both coverages. The adsorbate's atoms vibrate harmonically on a rigid slab, with imaginary modes and those under 50 cm⁻¹ raised to that, which understates the entropy of what is loosely bound.", "°C": [200, 300, 400], "forward": {"rev-vdW-DF2_zero_point_change_to_the_top_eV": -0.15, "rev-vdW-DF2_prefactor_over_the_top_at_300_°C_per_s": "4.4e+12", "log10_rate_constant_per_s": {"rev-vdW-DF2": [-1.1, 1.4, 3.1], "r²SCAN+rVV10": [-0.5, 1.8, 3.5], "optB88-vdW": [-2.0, 0.6, 2.4], "RPBE": [-3.7, -0.8, 1.3], "range": [3.2, 2.6, 2.2], "range_without_RPBE": [1.5, 1.2, 1.1]}}, "backward": {"rev-vdW-DF2_zero_point_change_to_the_top_eV": -0.01, "rev-vdW-DF2_prefactor_over_the_top_at_300_°C_per_s": "4.2e+12", "log10_rate_constant_per_s": {"rev-vdW-DF2": [5.1, 6.4, 7.4], "r²SCAN+rVV10": [6.5, 7.6, 8.4], "optB88-vdW": [4.3, 5.7, 6.8], "RPBE": [3.7, 5.3, 6.4], "range": [2.8, 2.3, 2.0], "range_without_RPBE": [2.2, 1.9, 1.6]}}}, "in_rev-vdW-DF2": {"apart": {"CH3CH2CH*": "C to 2 Al", "CH3CH2C*": "C to 2 Al and 1 Ru", "H*": "H to 1 Al"}, "along_the_path": {"before": {"eV_against_the_top_on_the_structures_mesh": -1.12, "parting_C1–H2_Å": 1.12, "bonded": "C to 2 Al and 1 Ru"}, "top": {"eV_against_the_top_on_the_structures_mesh": 0.0, "parting_C1–H2_Å": 1.94, "bonded": "C to 3 Al and 1 Ru; H to 1 Al"}, "after": {"eV_against_the_top_on_the_structures_mesh": -0.62, "parting_C1–H2_Å": 3.4, "bonded": "C to 2 Al and 2 Ru; H to 1 Al; C to 1 Al"}}, "at_the_top": {"bonds_to_the_slab_Å": {"C1–Al(s)": [1.95, 2.31, 2.54], "C1–Ru(s)": [2.12], "H2–Al(s)": [1.65]}, "own_bonds_Å": {"C1–C3": 1.51, "C3–H4": 1.12, "C3–H5": 1.12, "C3–C6": 1.53, "C6–H7": 1.1, "C6–H8": 1.1, "C6–H9": 1.1}, "bader_charge_e": -1.75, "bader_charges_e": {"C1": -1.11, "H2": -0.57, "C3": 0.04, "H4": -0.08, "H5": -0.05, "C6": 0.03, "H7": -0.01, "H8": 0.01, "H9": -0.01}, "work_function_eV": {"clean": 3.36, "with_it": 3.46}, "d_band_centre_of_the_bonded_atoms_when_clean_eV": -1.24, "largest_move_of_a_slab_atom_Å": 0.23, "wavenumbers_cm-1": "590i 68 104 154 232 245 325 427 544 593 736 907 998 1046 1078 1238 1277 1338 1347 1429 1440 1673 2677 2724 2935 3004 3015", "structure_Å": "C1 0.00 0.00 1.00; H2 0.64 -1.65 1.80; C3 0.54 0.68 2.24; H4 0.42 1.79 2.16; H5 1.65 0.57 2.33; C6 -0.12 0.26 3.56; H7 0.32 0.80 4.41; H8 0.01 -0.82 3.72; H9 -1.20 0.48 3.52; Ru(s) 0.46 0.14 -1.06; Al(s) 0.02 2.33 -0.02; Al(s) -1.73 -0.31 0.17; Al(s) 0.86 -1.99 0.21"}}, "run_times": ["a search for a fragment's poses with the learned potential PET-MAD (93 atoms): 422 s on 16 vCPUs (AMD EPYC).", "a search for a step's saddles with the learned potential PET-MAD (93 atoms): 1,265 s on 16 vCPUs (AMD EPYC).", "rev-vdW-DF2 search for a saddle and its ends in our DFT code, with the learned potential PET-MAD choosing the steps, 2 runs (93 atoms): 555 to 1,171 s each on 16 vCPUs (AMD EPYC).", "rev-vdW-DF2 relaxation of a slab in our DFT code (84 atoms): 28 s on 16 vCPUs (AMD EPYC).", "rev-vdW-DF2 single point on a slab in our DFT code, with a search for lower electronic states, 3 runs (84 to 93 atoms): 16 to 398 s each on 16 vCPUs (AMD EPYC).", "r²SCAN+rVV10 single point on a slab in our DFT code, with a search for lower electronic states, 2 runs (84 to 93 atoms): 105 to 203 s each on 16 vCPUs (AMD EPYC).", "optB88-vdW single point on a slab in our DFT code, with a search for lower electronic states, 2 runs (84 to 93 atoms): 30 to 64 s each on 16 vCPUs (AMD EPYC).", "RPBE single point on a slab in our DFT code, with a search for lower electronic states, 2 runs (84 to 93 atoms): 25 to 57 s each on 16 vCPUs (AMD EPYC).", "searches for saddles and their ends with a learned potential, and not DFT (93 atoms): 21 s on one shared H100.", "rev-vdW-DF2 force constants of an adsorbate by finite differences in our DFT code, 2 runs (93 atoms): 407 to 744 s each on 16 vCPUs (AMD EPYC)."]}